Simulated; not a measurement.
{"formula": "RbAcGeO4", "space_group": "P2_1/m", "property": "refractive index and optical absorption", "method": {"name": "r²SCAN by independent particles, moved to HSE06's gap, without excitons, local fields, phonons or spin–orbit coupling", "program": "dft", "known_error": "In our tests on 54 crystals with direct gaps over 1.2 eV, it missed the refractive index measured below the gap by 3% on average, while Abbe numbers were about a quarter too high, and absorption near the edge was often only half the measured."}, "notes": ["The remaining notes are on the crystal's structure and ground state.", "The gap in r²SCAN is typically 20 to 30% too narrow, by our tests."], "structure": {"cell": {"a": 6.201, "b": 5.841, "c": 7.752, "beta": 104.26}, "sites": [["Rb", "2e", 0.1997, 0.25, 0.4252], ["Ac", "2e", 0.2681, 0.25, 0.941], ["Ge", "2e", 0.7388, 0.25, 0.8245], ["O", "2e", 0.9081, 0.25, 0.0465], ["O", "2e", 0.9213, 0.25, 0.6852], ["O", "4f", 0.4439, 0.515, 0.1919]], "relaxed_in": "r²SCAN", "starting_structure": "a calculated one from the Alexandria database"}, "values": {"refractive_index_at_long_wavelengths": 1.71, "electronic_permittivity": 2.92, "refractive_index_at_589_nm": 1.73, "refractive_index_at_589_nm_by_polarisation": {"along b": 1.71, "nearly perpendicular to the ab plane": 1.71, "at 4° from a": 1.76}, "birefringence_at_long_wavelengths": 0.048, "birefringence_at_589_nm": 0.05, "abbe_number": 48, "onset_of_direct_absorption_at_1_per_μm_eV": 5.31, "onset_above_band_gap_eV": 0.13, "onset_of_direct_absorption_at_10_per_μm_eV": 6.26, "direct_absorption_at_589_nm_per_μm": 0, "efficiency_of_an_ideal_solar_cell_0.5_μm_thick_by_direct_absorption_percent": 0.0}, "ground_state": {"method": "r²SCAN", "program": "dft", "energy_above_hull_meV_per_atom": 49, "magnetic_order": "none"}, "notes_on_the_results": {"notes": ["Every transition is moved up by 0.95 eV, which makes the least direct gap 5.18 eV, as in HSE06. That is also its band gap.", "The transition across r²SCAN's least direct gap, at Γ, is allowed: its Kane energy 2|p|²/m is 1.25 eV, as a mean over polarisations.", "Some polarisation reaches 1 per μm at 5.19 eV, and at 5.76 eV all of them do, a spread of 0.57 eV. The first polarisation lies along b and the last nearly perpendicular to the ab plane, 90° apart.", "Up to 12 eV, the mean ε₂, smoothed by 0.1 eV, has peaks of 3.2 at 8.5 eV and 3.6 at 10.7 eV.", "The onsets share the error of HSE06's gap. In our tests on crystals other than halides to which it gave 4 to 6 eV, HSE06 missed 14 measured band gaps by 0.4 eV on average, nearly always too narrow, and 28 edges of absorption by as much, either way."]}, "run_times": {"this_property": ["HSE06 single point with band energies (14 atoms, 24 k-points, bands at 4 k-points): 26 s on 16 vCPUs (Intel Xeon).", "r²SCAN single point with independent-particle optics, 2 runs (14 atoms, 60 k-points): 47 s (1 k-point for the optics, 53 empty bands) and 9.5 min (77 empty bands, k·p interpolation between the k-points) on 4 vCPUs (Intel Xeon).", "Together these used 48 vCPU-minutes."]}}